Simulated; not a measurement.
{"step": "Mo(NH)F2* + H* → Mo(NH)F* + HF*", "face": "β-Mo₂N(001)", "about": "Part of a network of reactions for the thermal atomic layer deposition of Mo2N on itself. The slab was cut from the crystal at rev-vdW-DF2's lattice (a = 4.244, c = 7.987 Å), and is 10.3 Å thick, with its lowest 67% of atoms held and Mo and N outermost. In rev-vdW-DF2 it had the lowest surface energy of 12 endings with the film's own formula, of 8 low-index faces that aren't polar, each in its smallest cell. In rev-vdW-DF2's tests of this slab with Cl, CO and an adatom, a finer k-mesh than the energies' moved an energy of adsorption by up to 0.03 eV (1.3%), a wider cell (where the site was the same) by 0.01 eV (0.4%), and more held layers by 0.01 eV (0.6%), where the percentages are of those energies' mean size. In rev-vdW-DF2 3.5% of the bulk crystal's phonon modes are imaginary, down to 125i cm⁻¹, so it may distort, though this slab didn't. By that functional's static energies this ending would take up more N wherever the film is stable, so a lone fragment here binds to a face that would probably be partly covered. Vibrations are taken on a rigid slab, so by the reduced mass the stretch of a bond to one of its N, other than H's, can be a quarter or more too low. The film is taken to be this form of the crystal, though it may grow in another, or be amorphous.", "method": "Plane-wave PAW DFT in our DFT code. rev-vdW-DF2 made the structures and vibrations, from starts that learned potentials proposed, and r²SCAN+rVV10, optB88-vdW and RPBE are single points on those structures. optB88-vdW is close kin to rev-vdW-DF2, so their agreement shows little, and RPBE has no dispersion, so it binds large fragments too weakly. A star marks what is adsorbed. Each fragment is alone in its cell on a clean face, where a film that grows is crowded and rough. Energies are electronic, with no zero-point energy unless they say so. The slab is Mo72N36, with its lowest 72 atoms held, in a cell of 1.08 nm² by 27.5 Å, with a dipole correction. Its k-mesh is 2×2 shifted for structures and 3×3 shifted for energies, which are extrapolated from a Gaussian smearing of 0.2 eV. Each energy had a search for lower electronic states. rev-vdW-DF2's also tested for a magnet, and the other methods have spin only where it found one. Wavenumbers are with the slab held still, so by the reduced mass the stretch of a bond to one of its atoms is too low, by up to about half where that atom is much the lighter. Reactants and products are each at their lowest found, and apart, from runs that aren't among those timed here. Atoms count as bonded within 1.22 times the sum of their covalent radii plus 0.1 Å, and hollows of different stacking aren't told apart.", "search": "The learned potential PET-MAD began 36 scans and 80 guesses with the bonds half made, and refined the lowest. Another learned potential climbed from 32 copies of the lowest tops. DFT tried 4 of the lowest paths, and a lower one may exist. Moves between sites and conformers are taken to be faster than the step. One calculator jumped between all these structures, which is the likely cause of any warning on its trajectory's energy.", "known_errors": ["Against 15 barriers of small molecules on Ru, Rh, Ir and NiAl, derived from measurements (three are those of functionals that match molecular beams, one of them RPBE), the mean absolute error was 0.41 eV (46% of the mean size) in rev-vdW-DF2, 0.50 (55%) in r²SCAN+rVV10, 0.35 (39%) in optB88-vdW and 0.16 (18%) in RPBE. On average rev-vdW-DF2 put the 7 from the gas 0.56 eV (77%) too low, the 5 splittings on the surface 0.29 eV (31%) too low and the 3 recombinations 0.28 eV (22%) too high. In rev-vdW-DF2, 29 differences between them of over 0.2 eV (0.87 on average) were 58% off, and 86% had the right sign. So rev-vdW-DF2 missed our pass mark (0.2 eV and 25%, with differences under 50% off and 85% right in sign). RPBE met it. Trends between faces are barely tested. No measured case had a halogen, a precursor or a large ligand, or was on Mo or a silicide.", "In all 26 whole reactions that were checked against tabulated enthalpies (of metal halides, carbonyls and RuO₄), all four methods put the way from the gaseous precursor to the film too far uphill, by a mean 1.6 to 1.9 eV a molecule (47% to 57% of the mean size). Their spread doesn't show this error, and how it's shared among the steps is unknown.", "A random 162 steps were searched again on PET-MAD alone, about three times as hard and from another seed. In rev-vdW-DF2 its top was over 0.1 eV lower (about 14% of a typical barrier) in 24, and that much higher in 11. Only 10 of the lower ones were converged saddles that lead to the products, and those were at most 0.5 eV lower.", "As a test of the program alone, VASP made r²SCAN+rVV10 single points on the same structures for 1099 steps of smaller fragments without spin. Its barriers differed from our DFT code's by a mean 0.004 eV (0.6% of their mean size), and by at most 0.03."], "outcome": "The top is a saddle that was converged on DFT's forces, with a negative curvature along its mode. DFT relaxations from its two sides gave the structures before and after it. Those could stop at 0.05 eV/Å, so either may be a shelf and no true minimum.", "top_above_the_reactants_eV": {"rev-vdW-DF2": 1.55, "r²SCAN+rVV10": 1.65, "optB88-vdW": 1.54, "RPBE": 1.62, "range": "0.11 eV, 7% of their mean size (0.11 eV without RPBE)"}, "reaction_energy_eV": {"rev-vdW-DF2": 1.36, "r²SCAN+rVV10": 1.46, "optB88-vdW": 1.34, "RPBE": 1.35, "range": "0.12 eV, 9% of their mean size (0.12 eV without RPBE)", "signs": "agree"}, "rates": {"about": "By transition-state theory, at kT/h over the highest in free energy of the top and the two sides, with no tunnelling, diffusion or count of equivalent paths. Where two fragments meet, a constant is per site, and is to be multiplied by both coverages. The adsorbate's atoms vibrate harmonically on a rigid slab, with imaginary modes and those under 50 cm⁻¹ raised to that, which understates the entropy of what is loosely bound.", "°C": [200, 300, 400], "forward": {"rev-vdW-DF2_zero_point_change_to_the_top_eV": -0.07, "rev-vdW-DF2_prefactor_over_the_top_at_300_°C_per_s": "1.2e+13", "log10_rate_constant_per_s": {"rev-vdW-DF2": [-2.8, 0.1, 2.1], "r²SCAN+rVV10": [-3.7, -0.7, 1.4], "optB88-vdW": [-2.6, 0.2, 2.2], "RPBE": [-3.4, -0.5, 1.6], "range": [1.1, 0.9, 0.8], "range_without_RPBE": [1.1, 0.9, 0.8]}}, "backward": {"rev-vdW-DF2_zero_point_change_to_the_top_eV": -0.13, "rev-vdW-DF2_prefactor_over_the_top_at_300_°C_per_s": "2.4e+12", "log10_rate_constant_per_s": {"rev-vdW-DF2": [11.7, 11.9, 12.0], "r²SCAN+rVV10": [11.8, 11.9, 12.0], "optB88-vdW": [11.7, 11.8, 11.9], "RPBE": [10.9, 11.2, 11.4], "range": [0.9, 0.7, 0.6], "range_without_RPBE": [0.1, 0.1, 0.1]}}}, "in_rev-vdW-DF2": {"apart": {"Mo(NH)F2*": "Mo to 4 Mo; F to 1 Mo; N to 1 Mo", "H*": "H to 4 Mo", "Mo(NH)F*": "Mo to 4 Mo; F to 1 Mo; N to 1 Mo", "HF*": "F to 1 Mo"}, "along_the_path": {"before": {"eV_against_the_top_on_the_structures_mesh": -1.24, "parting_Mo1–F2_Å": 2.19, "forming_F2–H6_Å": 2.91, "bonded": "Mo to 4 Mo; F to 1 Mo (×2); N to 1 Mo; H to 4 Mo"}, "top": {"eV_against_the_top_on_the_structures_mesh": 0.0, "parting_Mo1–F2_Å": 3.45, "forming_F2–H6_Å": 1.16, "bonded": "Mo to 4 Mo; F to 1 Mo (×2); N to 1 Mo"}, "after": {"eV_against_the_top_on_the_structures_mesh": -0.05, "parting_Mo1–F2_Å": 3.47, "forming_F2–H6_Å": 1.0, "bonded": "Mo to 4 Mo; F to 1 Mo; N to 1 Mo"}}, "at_the_top": {"bonds_to_the_slab_Å": {"Mo1–Mo(s)": [2.57, 2.75, 2.76, 2.82], "F2–Mo(s)": [2.31], "F3–Mo(s)": [2.17], "N4–Mo(s)": [2.06]}, "own_bonds_Å": {"Mo1–F3": 2.01, "Mo1–N4": 1.86, "N4–H5": 1.02, "F2–H6": 1.16}, "bader_charge_e": -1.09, "bader_charges_e": {"Mo1": 0.85, "F2": -0.72, "F3": -0.69, "N4": -1.17, "H5": 0.38, "H6": 0.27}, "work_function_eV": {"clean": 4.15, "with_it": 4.11}, "d_band_centre_of_the_bonded_atoms_when_clean_eV": -0.3, "largest_move_of_a_slab_atom_Å": 0.16, "wavenumbers_cm-1": "671i 109 111 128 169 176 199 219 266 409 416 477 502 520 657 726 747 3424", "structure_Å": "Mo1 0.00 0.00 1.53; F2 -2.42 2.46 1.67; F3 -1.45 -1.34 1.87; N4 1.24 1.36 1.80; H5 1.66 1.95 2.52; H6 -3.11 3.09 0.98; Mo(s) -1.58 -1.45 -0.30; Mo(s) 1.42 1.55 -0.25; Mo(s) -1.51 1.48 -0.21; Mo(s) 1.35 -1.34 -0.20"}}, "run_times": ["a search for a fragment's poses with the learned potential PET-MAD (113 atoms): 495 s on 16 vCPUs (AMD EPYC).", "a search for a step's saddles with the learned potential PET-MAD (114 atoms): 4,935 s on 16 vCPUs (Intel Xeon).", "rev-vdW-DF2 search for a saddle and its ends in our DFT code, with the learned potential PET-MAD choosing the steps, 2 runs (114 atoms): 656 to 7,996 s each on 16 vCPUs (AMD EPYC, Intel Xeon).", "rev-vdW-DF2 relaxation of a slab in our DFT code (108 atoms): 56 s on 16 vCPUs (AMD EPYC).", "rev-vdW-DF2 single point on a slab in our DFT code, with a search for lower electronic states, 3 runs (108 to 114 atoms): 31 to 1,487 s each on 16 vCPUs (AMD EPYC, Intel Xeon).", "r²SCAN+rVV10 single point on a slab in our DFT code, with a search for lower electronic states, 2 runs (108 to 114 atoms): 227 to 386 s each on 16 vCPUs (AMD EPYC, Intel Xeon).", "optB88-vdW single point on a slab in our DFT code, with a search for lower electronic states, 2 runs (108 to 114 atoms): 95 to 405 s each on 16 vCPUs (Intel Xeon).", "RPBE single point on a slab in our DFT code, with a search for lower electronic states, 2 runs (108 to 114 atoms): 77 to 122 s each on 16 vCPUs (Intel Xeon).", "searches for saddles and their ends with a learned potential, and not DFT (114 atoms): 25 s on one shared H100.", "rev-vdW-DF2 force constants of an adsorbate by finite differences in our DFT code (114 atoms): 1,195 s on 16 vCPUs (Intel Xeon)."]}